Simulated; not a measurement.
{"material": "amorphous SiO₂/largely crystalline HfO₂ with an oxide layer of 50% Ca and 50% Sc", "family": "dipole layers between amorphous silica and largely crystalline hafnia", "design": {"dopant": "Sc", "codopant": "Ca", "share": 50}, "added_cations_1e14_per_cm2": {"Ca": 3.63, "Sc": 3.63}, "method": "Learned potentials made this structure. NEP89 quenched the two films, and PET-MAD relaxed them, and then, with every mass set to 25 u, melted the middle of the stack at 5000 K, held it at 3200 K for 4.5 ps, cooled it to 1400 K in 9 ps and then to 100 K, and relaxed it. r²SCAN at 500 eV (PAW, Γ point, dipole correction) then relaxed it for up to 12 steps, towards 0.12 eV/Å. Atoms tagged 0 stayed where the potentials put them, and those tagged 2 moved as one body. The undoped stacks' and crystalline oxides' values were calculated beforehand in the DFT code, with the same PAW files. A threshold shift is the vacuum step of a blank, which is the same stack with a layer of HfO₂, less this stack's.", "check_against_measurements": "This method missed its check: for six elements, differences between mean shifts were 0.32 V off, where 0.25 was allowed and predicting no change gives 0.44. That supports a large change's direction, and not its size. The other quantities are unchecked. No measured shift was compared for Ca. Measured with Sc alone, in other stacks: −0.05 V for a whole film of its oxide, with fixed charge taken out (Adachi et al., ECS Transactions 11(4), 157, 2007).", "limits": "There is no silicon channel, gate metal or fixed charge, and the layer was put at the interface by hand. The potentials have no explicit long-range electrostatics. PET-MAD's energies favour large dipoles more than r²SCAN's do, so it probably exaggerates differences between layers. The slab's free faces can set its gap. The melt's height is fixed by an assumed volume for each oxide, which the added thickness mostly repeats.", "note": "This is one small glass. Its step scatters from glass to glass by 0.6 to 1.2 V, depending on the layer, so only the mean of many is a prediction. A state's shares are as the DFT code divides it among the atoms, and another division would give other shares.", "zero_of_the_shifts": "The blank only adds HfO₂ to HfO₂, which should shift nothing, yet its vacuum step lies 0.26 ± 0.05 V from that of the stack with no layer, for an unknown cause. So the zero of these shifts is unsure by about that much, and those from the blank were mostly more negative than the measured ones.", "threshold_shift_of_all_cells_V": {"mean": -0.496, "standard_error": 0.076, "cells": 128, "mean_from_the_stack_with_no_layer": -0.231}, "r2SCAN": {"vacuum_step_hafnia_less_silica_eV": -1.76, "slab_gap_eV": 3.865, "highest_filled_state_shares": {"Si": 0.04, "O": 0.94, "Hf": 0.0, "Sc": 0.0, "Ca": 0.02}, "lowest_empty_state_shares": {"Si": 0.0, "O": 0.36, "Hf": 0.46, "Sc": 0.17, "Ca": 0.0}, "threshold_shift_V": 0.287, "largest_force_left_eV_per_angstrom": 0.09, "dopants": {"Ca": {"effective_coordination_number": 4.83, "oxygen_bond_angstrom": 2.321, "share_of_its_oxygens_on_Si": 0.42, "share_of_its_oxygens_on_Hf": 0.68}, "Sc": {"effective_coordination_number": 4.71, "oxygen_bond_angstrom": 2.103, "share_of_its_oxygens_on_Si": 0.29, "share_of_its_oxygens_on_Hf": 0.71}}, "Si_O_Si_bridges": 43, "oxygens_on_one_Si": 10, "O_O_bonds": 0}, "structure_from_the_learned_potentials": {"cell_angstrom": [10.5, 10.5, 29.0], "elements": "Si Si O O O O O Si O O Si O O O Si O O O Si O O Si Si O O O O Si O O O O Si O Si O Si O Si O O O O O Si O Si Si Si O O Si Si O O O O O O Si O O O O O Si O Si Si O Si O O O O Hf O Hf Hf Hf O O O O O O Hf Hf Hf O O O Hf Hf Hf O O O O O Hf O O O O Hf Hf O O Hf O Hf O O O Hf Hf O O O Hf Hf O O Hf O Hf Hf O Hf O Hf O O O O O O O O O O O O Sc O O O Ca O Sc Ca O O O Ca Sc O Ca O Sc O", "tags": "000111010100000011001001000110110001111011011111100000000101101100010110222122122112112112122112112122221111222212121212121111222122111111112222111111111111111111", "positions_angstrom": [[7.484, 8.54, 6.35], [7.099, 0.85, 6.339], [1.597, 6.34, 6.008], [6.004, 9.011, 11.912], [6.105, 3.703, 12.14], [8.544, 10.007, 11.742], [4.735, 9.194, 9.017], [2.353, 10.301, 11.184], [6.748, 2.186, 5.472], [9.73, 1.881, 11.349], [2.865, 2.581, 6.475], [6.34, 3.605, 7.583], [8.898, 7.745, 6.397], [1.711, 3.65, 6.038], [1.023, 4.974, 6.649], [5.766, 0.5, 7.238], [1.089, 4.583, 12.258], [1.965, 2.26, 12.918], [5.43, 6.338, 6.114], [4.28, 2.982, 5.835], [6.464, 1.026, 12.33], [6.027, 9.98, 8.489], [9.657, 0.68, 8.169], [7.749, 2.884, 10.048], [5.428, 6.012, 7.729], [2.886, 7.628, 7.965], [1.308, 4.886, 8.251], [2.374, 3.679, 12.2], [0.706, 6.521, 10.774], [9.919, 5.189, 6.458], [6.725, 0.048, 9.838], [3.586, 4.22, 13.134], [6.574, 5.019, 8.366], [10.076, 2.051, 8.963], [5.82, 3.424, 6.042], [2.792, 1.083, 10.29], [6.939, 10.31, 11.461], [3.93, 7.559, 12.566], [0.591, 6.131, 12.388], [6.456, 7.503, 5.684], [5.063, 2.476, 9.952], [9.871, 4.467, 9.957], [7.07, 8.876, 7.898], [1.48, 6.859, 13.553], [6.301, 3.358, 10.609], [6.217, 4.891, 9.926], [1.392, 2.372, 14.476], [4.581, 9.017, 12.73], [9.821, 0.241, 11.061], [3.097, 2.569, 8.074], [2.08, 8.963, 5.878], [1.762, 10.338, 6.709], [2.645, 7.499, 6.36], [8.332, 1.097, 7.358], [2.472, 10.2, 8.153], [7.482, 9.965, 5.538], [10.321, 6.966, 8.408], [2.516, 8.909, 10.35], [4.007, 6.961, 5.671], [0.359, 5.694, 9.396], [3.524, 10.246, 12.323], [2.395, 1.121, 5.954], [9.675, 10.224, 9.485], [2.837, 3.582, 10.64], [0.201, 0.15, 7.038], [9.241, 6.435, 7.287], [7.943, 5.784, 7.978], [9.37, 2.914, 10.118], [3.154, 8.936, 8.886], [0.794, 10.326, 11.635], [3.454, 2.417, 9.66], [5.884, 4.93, 5.386], [5.552, 4.076, 21.598], [5.554, 7.576, 21.591], [8.079, 0.582, 21.792], [0.019, 7.531, 19.496], [8.076, 7.581, 21.789], [4.295, 0.576, 23.175], [0.227, 0.421, 19.552], [9.545, 4.078, 23.187], [2.825, 7.573, 21.782], [3.976, 4.341, 17.366], [6.71, 5.848, 19.721], [0.305, 0.589, 21.594], [4.135, 9.178, 19.461], [1.321, 4.282, 17.85], [4.297, 4.074, 23.18], [9.826, 0.74, 16.339], [5.455, 7.621, 19.47], [5.585, 2.328, 23.555], [9.509, 5.778, 19.755], [0.301, 4.076, 21.604], [9.545, 7.579, 23.176], [8.187, 5.584, 18.22], [2.532, 5.885, 17.837], [3.146, 2.322, 23.61], [4.782, 6.078, 14.709], [1.314, 7.582, 17.961], [0.337, 9.331, 23.538], [4.664, 9.192, 14.334], [1.714, 9.327, 22.071], [0.303, 7.575, 21.593], [2.829, 0.579, 21.784], [3.146, 9.324, 23.596], [1.153, 2.269, 19.85], [2.621, 9.316, 18.041], [0.303, 4.162, 19.53], [6.74, 4.047, 17.597], [8.396, 5.834, 23.608], [9.549, 0.58, 23.178], [5.556, 0.586, 21.596], [1.71, 2.326, 22.084], [2.282, 5.771, 15.784], [5.585, 9.327, 23.542], [9.158, 0.924, 18.378], [6.961, 5.829, 22.08], [5.153, 0.615, 19.41], [8.077, 4.079, 21.801], [5.673, 3.368, 15.022], [3.147, 5.829, 23.606], [7.99, 9.278, 18.257], [6.964, 9.331, 22.079], [4.273, 2.42, 19.362], [2.763, 2.597, 15.364], [7.647, 2.277, 18.203], [9.463, 9.299, 19.715], [4.294, 7.574, 23.17], [1.709, 5.823, 22.083], [8.398, 9.33, 23.607], [3.955, 4.377, 15.323], [0.336, 5.831, 23.554], [6.961, 2.33, 22.086], [6.717, 9.352, 19.972], [8.687, 9.714, 16.357], [8.964, 7.475, 18.079], [1.046, 0.259, 17.635], [6.411, 8.035, 17.754], [8.383, 2.179, 16.161], [1.519, 5.845, 19.919], [1.506, 9.359, 19.907], [8.398, 2.329, 23.614], [5.585, 5.828, 23.547], [0.337, 2.326, 23.557], [2.826, 4.075, 21.798], [3.274, 7.366, 14.607], [6.545, 0.494, 17.891], [3.861, 0.375, 17.672], [6.766, 2.228, 19.947], [2.686, 2.341, 17.707], [9.08, 3.669, 18.613], [0.099, 5.515, 14.985], [5.251, 5.764, 12.45], [4.132, 6.133, 19.131], [3.47, 8.176, 16.667], [9.708, 5.969, 13.235], [4.89, 2.075, 13.215], [7.486, 3.857, 15.571], [8.77, 5.314, 16.199], [5.341, 9.544, 16.33], [0.399, 3.613, 14.779], [5.148, 4.24, 19.196], [0.605, 1.012, 14.864]]}, "structure_after_r2SCAN": {"cell_angstrom": [10.5, 10.5, 29.0], "elements": "Si Si O O O O O Si O O Si O O O Si O O O Si O O Si Si O O O O Si O O O O Si O Si O Si O Si O O O O O Si O Si Si Si O O Si Si O O O O O O Si O O O O O Si O Si Si O Si O O O O Hf O Hf Hf Hf O O O O O O Hf Hf Hf O O O Hf Hf Hf O O O O O Hf O O O O Hf Hf O O Hf O Hf O O O Hf Hf O O O Hf Hf O O Hf O Hf Hf O Hf O Hf O O O O O O O O O O O O Sc O O O Ca O Sc Ca O O O Ca Sc O Ca O Sc O", "tags": "000111010100000011001001000110110001111011011111100000000101101100010110222122122112112112122112112122221111222212121212121111222122111111112222111111111111111111", "positions_angstrom": [[7.484, 8.54, 6.35], [7.099, 0.85, 6.339], [1.597, 6.34, 6.008], [6.017, 8.909, 11.842], [6.155, 3.595, 12.109], [8.565, 9.938, 11.733], [4.735, 9.194, 9.017], [2.352, 10.284, 11.168], [6.748, 2.186, 5.472], [9.695, 1.855, 11.35], [2.865, 2.581, 6.475], [6.34, 3.605, 7.583], [8.898, 7.745, 6.397], [1.711, 3.65, 6.038], [1.023, 4.974, 6.649], [5.766, 0.5, 7.238], [1.164, 4.547, 12.244], [2.039, 2.176, 12.761], [5.43, 6.338, 6.114], [4.28, 2.982, 5.835], [6.483, 0.898, 12.363], [6.027, 9.98, 8.489], [9.657, 0.68, 8.169], [7.757, 2.85, 9.989], [5.428, 6.012, 7.729], [2.886, 7.628, 7.965], [1.308, 4.886, 8.251], [2.431, 3.634, 12.118], [0.721, 6.492, 10.763], [9.919, 5.189, 6.458], [6.739, 0.029, 9.84], [3.663, 4.134, 13.036], [6.574, 5.019, 8.366], [10.076, 2.051, 8.963], [5.82, 3.424, 6.042], [2.814, 1.061, 10.28], [6.96, 10.219, 11.449], [3.943, 7.428, 12.425], [0.614, 6.078, 12.362], [6.456, 7.503, 5.684], [5.08, 2.415, 9.929], [9.869, 4.457, 9.962], [7.07, 8.876, 7.898], [1.496, 6.814, 13.52], [6.319, 3.299, 10.57], [6.213, 4.854, 9.924], [1.505, 2.192, 14.337], [4.575, 8.889, 12.627], [9.816, 0.217, 11.052], [3.097, 2.569, 8.074], [2.08, 8.963, 5.878], [1.762, 10.338, 6.709], [2.645, 7.499, 6.36], [8.332, 1.097, 7.358], [2.472, 10.2, 8.153], [7.482, 9.965, 5.538], [10.321, 6.966, 8.408], [2.494, 8.89, 10.335], [4.007, 6.961, 5.671], [0.355, 5.683, 9.388], [3.555, 10.168, 12.274], [2.395, 1.121, 5.954], [9.668, 10.217, 9.475], [2.865, 3.587, 10.557], [0.201, 0.15, 7.038], [9.241, 6.435, 7.287], [7.943, 5.784, 7.978], [9.371, 2.901, 10.117], [3.154, 8.936, 8.886], [0.797, 10.321, 11.617], [3.471, 2.389, 9.635], [5.884, 4.93, 5.386], [5.703, 3.767, 21.39], [5.705, 7.267, 21.383], [8.231, 0.274, 21.584], [0.156, 7.232, 19.297], [8.228, 7.272, 21.581], [4.447, 0.267, 22.967], [0.389, 0.13, 19.336], [9.696, 3.769, 22.979], [2.977, 7.264, 21.574], [4.121, 4.096, 17.209], [6.857, 5.55, 19.54], [0.456, 0.28, 21.386], [4.3, 8.894, 19.29], [1.464, 3.996, 17.647], [4.448, 3.765, 22.973], [9.98, 0.452, 16.138], [5.61, 7.329, 19.273], [5.736, 2.019, 23.347], [9.67, 5.47, 19.559], [0.452, 3.767, 21.396], [9.697, 7.27, 22.968], [8.327, 5.272, 18.044], [2.672, 5.609, 17.695], [3.297, 2.013, 23.402], [4.899, 5.932, 14.571], [1.452, 7.303, 17.773], [0.488, 9.022, 23.33], [4.628, 9.01, 14.234], [1.865, 9.018, 21.863], [0.454, 7.266, 21.386], [2.981, 0.27, 21.577], [3.298, 9.015, 23.388], [1.321, 1.968, 19.648], [2.786, 9.035, 17.875], [0.45, 3.85, 19.32], [6.88, 3.75, 17.413], [8.547, 5.525, 23.401], [9.7, 0.271, 22.971], [5.707, 0.277, 21.388], [1.861, 2.017, 21.876], [2.4, 5.526, 15.628], [5.736, 9.018, 23.335], [9.332, 0.658, 18.169], [7.113, 5.52, 21.872], [5.33, 0.323, 19.211], [8.228, 3.77, 21.593], [5.782, 3.15, 14.886], [3.298, 5.52, 23.399], [8.155, 8.968, 18.045], [7.115, 9.022, 21.871], [4.446, 2.128, 19.152], [2.912, 2.412, 15.166], [7.798, 1.977, 17.981], [9.627, 9.012, 19.494], [4.445, 7.264, 22.962], [1.86, 5.514, 21.875], [8.549, 9.021, 23.399], [4.098, 4.219, 15.167], [0.487, 5.522, 23.347], [7.112, 2.021, 21.878], [6.89, 9.046, 19.772], [8.885, 9.405, 16.169], [9.109, 7.161, 17.899], [1.217, -0.036, 17.43], [6.568, 7.728, 17.56], [8.51, 1.877, 15.957], [1.673, 5.54, 19.715], [1.667, 9.068, 19.715], [8.549, 2.02, 23.406], [5.736, 5.519, 23.339], [0.488, 2.017, 23.35], [2.977, 3.766, 21.59], [3.336, 7.182, 14.496], [6.71, 0.18, 17.68], [4.031, 0.083, 17.49], [6.928, 1.896, 19.74], [2.865, 2.059, 17.496], [9.218, 3.359, 18.434], [0.204, 5.31, 14.899], [5.341, 5.684, 12.301], [4.279, 5.857, 18.978], [3.651, 7.856, 16.562], [9.746, 5.831, 13.206], [4.848, 1.922, 13.127], [7.629, 3.562, 15.352], [8.885, 5.023, 16.036], [5.51, 9.239, 16.151], [0.477, 3.385, 14.686], [5.306, 3.958, 18.993], [0.787, 0.786, 14.691]]}, "run_times": ["melt and quench of 2 cells with the learned potential PET-MAD, 64 runs (162 atoms): 2,606 to 8,072 s each on 4 vCPUs (AMD EPYC, Intel Xeon).", "r²SCAN relaxation, 128 runs (162 atoms): 84 to 991 s each on 16 vCPUs (AMD EPYC, Intel Xeon).", "HSE06 single point, 4 runs (162 atoms): 425 to 813 s each on 16 vCPUs (AMD EPYC, Intel Xeon)."]}